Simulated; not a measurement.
{"formula": "HfSnO4", "space_group": "Cmmm", "property": "point defect", "of": {"defect": "interstitial H"}, "method": {"name": "DD-RSH-CAM supercell at one k-point, with the atoms held where r²SCAN left them after a search in PBEsol, and corrected for its size", "program": "VASP 6.6.1, with our DFT code for the band gap and the permittivities, and pydefect 0.10.1 for the correction", "known_error": "Hydrogen's levels were 0.13 eV from measured ones on average in eight semiconductors, though in wide gaps it came out deep where a shallow state is also seen."}, "notes": ["Charges from +1 to −1 were calculated, in a supercell of 72 atoms whose images lie 9.6 Å apart. There, at one mean-value k-point, away from Γ, VASP relaxed twelve defect structures with PBEsol, and then, with r²SCAN, the best at each charge that the defect held. A relaxation stops, often at its first step in the second functional, once it is predicted to gain under 4 meV more in the first or 8 meV in the second, and that gain is counted. One that runs out of steps may have up to 50 meV left. The size correction (after Kumagai and Oba) uses a static permittivity of 14.2 to 17.7 by axis.", "VASP then ran DD-RSH-CAM on four of the defect's structures and on the perfect cell, with the atoms held. Those are the states that were stable in r²SCAN or might become so, and the hybrid hasn't tested any other charge. The valence-band top is the perfect cell's highest level, moved by r²SCAN's step from its k-point to the true top, and the gap of 5.4 eV is DD-RSH-CAM's by our DFT code. These values leave out spin–orbit coupling, which hardly changes the ground state's gap. DD-RSH-CAM's share of exact exchange falls from 100% at short range to 24% at long range, which is the inverse of the crystal's electronic permittivity, and is half way between at 0.3 Å. Where a band edge is made of d levels whose shell isn't full, DD-RSH-CAM's gap can be far too wide: by 1 to 3 eV in the monoxides from MnO to NiO (Liu et al., 2020, J. Phys.: Condens. Matter 32, 015502). In our tests it is 0.7 eV too wide in TiO₂, whose shell is empty, and in LiCoO₂, whose cobalt has no moment, it is 6.5 eV where HSE06 gives 4.2.", "Only its likeliest places were calculated, so a lower one may have been missed. Only the nearest neighbours are listed, so longer bonds may be left out.", "A shallow level's depth isn't the hybrid's own, since the model takes its mass and permittivity from the study in r²SCAN.", "The remaining notes are on the crystal's structure and ground state.", "The gap in r²SCAN is typically 20 to 30% too narrow, by our tests."], "caution": "Some of these results are doubtful; see the notes after them.", "structure": {"cell": {"a": 6.779, "b": 6.831, "c": 3.201}, "sites": [["Hf", "2a", 0, 0, 0], ["Sn", "2c", 0.5, 0, 0.5], ["O", "4h", 0.1957, 0, 0.5], ["O", "4i", 0, 0.3062, 0]], "relaxed_in": "r²SCAN", "starting_structure": "a calculated one, made by putting other elements into a structure from the Materials Project or the Crystallography Open Database and relaxing it with the learned potential PET-OMat"}, "values": {"host_band_gap_eV": 5.41, "stable_charges": [1, 0], "transition_levels": [{"charges": "+1/0", "above_valence_band_eV": 5.39, "below_conduction_band_eV": 0.02, "kind": "shallow donor"}]}, "ground_state": {"method": "r²SCAN", "program": "our DFT code", "energy_above_hull_meV_per_atom": 26, "magnetic_order": "none"}, "notes_on_the_results": {"notes": ["As the Fermi level rises through the gap, the defect's charge goes from +1 to 0. (+1/0) is shallow: no deeper state of its electron was found, and a hydrogen-like model with a calculated band mass of 0.37 free-electron masses binds it by roughly 0.019 eV. No negative state was found to be stable in the gap (though the crossing (+1/−1) lies only 0.09 eV inside the conduction band).", "Counting from the valence-band top, the study from r²SCAN's energies, in HSE06's gap of 4.1 eV, has (+1/0) shallow, about 0.019 eV from the conduction-band bottom by a hydrogen-like model.", "At a charge of +1, it has 1 O at 0.99 Å.", "These further numbers aren't settled. Another state at a charge of 0 isn't counted, since some of the charge is in a band. If it is counted, then by DD-RSH-CAM's own states, at +1, 0 and −1, (+1/0) lies 0.04 eV below the conduction-band bottom. The energy of so spread an electron depends on the cell. At its one k-point, the perfect crystal's lowest empty level lies 0.53 eV above the conduction-band bottom, and the electron gains up to 0.44 eV by exchange with itself."]}, "run_times": {"this_property": ["Our DFT code, r²SCAN DFPT permittivity and Born charges with their ground state (6 atoms, 128 k-points, further k-points of its own for the field's response): 17 s on 4 vCPUs (Intel Xeon Platinum 8488C).", "Our DFT code, RPA@r²SCAN dielectric matrix at one q-point with its ground state (6 atoms, 8 k-points, 665 empty bands, 150 eV screening cutoff): 9 s on 4 vCPUs (AMD EPYC).", "Our DFT code, DD-RSH-CAM single point (6 atoms, 64 k-points): 15 s on 16 vCPUs (AMD EPYC).", "Our DFT code, r²SCAN single point (6 atoms, 128 k-points): 15 s on 4 vCPUs (AMD EPYC 7R43).", "Our DFT code, HSE06 single point (6 atoms, 64 k-points): 5 s on 16 vCPUs (AMD EPYC).", "Our DFT code, r²SCAN single point with band energies (6 atoms, 250 k-points, bands at 4 k-points): 7 s on 4 vCPUs (Intel Xeon Platinum 8488C).", "Our DFT code, r²SCAN DFPT Γ-point phonons, permittivity and Born charges with their ground state (6 atoms, 128 k-points, further k-points of its own for the field's response): 26 s on 4 vCPUs (Intel Xeon 6975P-C).", "pydefect, finite-size charge corrections, 17 runs: 2 to 4 s each on 4 vCPUs, summing to 44 s.", "Its runs, timed or not, include those on the perfect crystal, and the semilocal search for the defect's structures."]}}